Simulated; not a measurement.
{"formula": "K2Cu(SeO3)2", "space_group": "C2/m", "property": "electric field gradients and quadrupole couplings", "method": {"name": "r²SCAN+U (U = 3 eV on Cu)", "program": "dft", "known_error": "In our tests on 74 crystals, none a known magnet or with a U, 83 quadrupole couplings lay typically 10% from the measured ones, but small ones can be far off, and in four salts with nearly degenerate d orbitals Fe's Mössbauer splittings were mostly 1.6 to 3 times too large."}, "notes": ["The gradients are for atoms at rest. Vzz is the tensor's principal value of largest size. A coupling is the size of eQVzz/h, for the isotope's tabulated quadrupole moment Q (Stone, IAEA, INDC(NDS)-0833, 2021). A site's number counts its element's sites in the structure's order.", "The gradients are those of the magnetic state, whose order, uneven filling of the orbitals or slight distortion can give a site a gradient or an asymmetry that the structure's symmetry forbids. Where it makes a site's atoms differ, the largest is given. An NQR line leaves out the hyperfine field of that order, which would split it.", "The remaining notes are on the crystal's structure and ground state.", "In our tests on ten oxides and oxychlorides of divalent Cu, the gap in r²SCAN with a U missed measured ones by 0.4 eV on average, and was from 1.0 too narrow to 0.4 too wide.", "r²SCAN+U can choose the wrong magnetic order, or give one to a crystal that really has none."], "caution": "The crystal's structure or ground state is in some doubt; see the notes after the results.", "structure": {"cell": {"a": 9.982, "b": 5.358, "c": 6.847, "beta": 114.99}, "sites": [["K", "4i", 0.1858, 0, 0.5802], ["Cu", "2a", 0, 0, 0], ["Se", "4i", 0.3763, 0, 0.1121], ["O", "4i", 0.2831, 0, 0.2655], ["O", "8j", -0.0056, 0.2508, 0.2102]], "relaxed_in": "r²SCAN+U (U = 3 eV on Cu)", "starting_structure": "a guess, made by putting other elements into another crystal's structure, and relaxing or resizing it with learned potentials"}, "values": {"sites": {"K": {"Vzz_1e21_V_per_m2": 1.23, "asymmetry": 0.36, "isotope": "39K", "quadrupole_coupling_size_MHz": 1.8, "highest_NQR_line_MHz": 0.918}, "Cu": {"Vzz_1e21_V_per_m2": -15.1, "asymmetry": 0.02, "Vzz_axis": "at 88° to its shortest bond (to O)", "isotope": "63Cu", "quadrupole_coupling_size_MHz": 80.3, "highest_NQR_line_MHz": 40.1}, "Se": {"Vzz_1e21_V_per_m2": -34.5, "asymmetry": 0.12}, "O1": {"Vzz_1e21_V_per_m2": 13.9, "asymmetry": 0.07, "isotope": "17O", "quadrupole_coupling_size_MHz": 8.59, "highest_NQR_line_MHz": 2.57}, "O2": {"Vzz_1e21_V_per_m2": 13.1, "asymmetry": 0.39, "isotope": "17O", "quadrupole_coupling_size_MHz": 8.12, "highest_NQR_line_MHz": 2.37}}}, "ground_state": {"method": "r²SCAN+U", "program": "dft", "energy_above_hull_meV_per_atom": 0, "magnetic_order": "antiferromagnetic"}, "notes_on_the_results": {"notes": ["By Löwdin's projections, Cu's d orbitals hold 9.26 electrons, and dxy + dx²−y² − (dxz + dyz)/2 − dz² is −0.66, with z along the axis of Vzz. These counts move charge from anions to cations, so they compare only between sites with like neighbours, and to about 0.03 electron. A positive imbalance makes Vzz more positive, but uneven p orbitals, which aren't counted, often outweigh it.", "The remaining notes are on the crystal's structure and ground state.", "The electrons with a U may settle in several states, and this is the lowest that a search found in this cell."]}, "run_times": {"this_property": ["r²SCAN+U single point with electric field gradients (22 atoms, 120 k-points, spin-polarised): 73 s on 16 vCPUs (Intel Xeon).", "r²SCAN+U single point (22 atoms, 120 k-points, spin-polarised): 2.1 min on 16 vCPUs (Intel Xeon).", "Together these used 54 vCPU-minutes."]}}